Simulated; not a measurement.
{"formula": "Sr2MgUO6", "space_group": "P2_1/c", "property": "point defect", "of": {"defect": "Mg on U's site"}, "method": {"name": "r²SCAN supercell at one k-point, searched from several starting structures in PBEsol, corrected for its size, and set against HSE06's band edges", "program": "VASP 6.6.1, with our DFT code for the band edges and the permittivity, our DFT code for the search for higher spins, and pydefect 0.10.1 for the correction", "known_error": "This sort of defect wasn't checked systematically, but donors' levels deeper than 0.1 eV were 0.4 eV from measured ones on average, and anion vacancies' 0.6 eV, and localised holes were up to 0.8 eV too deep; formation energies were 0.5 eV off for Schottky and Frenkel pairs, nearly all in halides, and a like calculation of neutral oxygen vacancies was 0.8 eV off."}, "notes": ["Charges from +2 to −4 were calculated, in a supercell of 80 atoms whose images lie 11.6 Å apart. There, at one mean-value k-point, away from Γ, VASP relaxed 27 defect structures with PBEsol, and then, with r²SCAN, the best at each charge that the defect held. A relaxation stops, often at its first step in the second functional, once it is predicted to gain under 4 meV more in the first or 8 meV in the second, and that gain is counted. One that runs out of steps may have up to 50 meV left. The size correction (after Kumagai and Oba) uses a static permittivity of 13.3 to 14.7 by axis.", "The remaining notes are on the crystal's structure and ground state.", "Where empty 5f levels set the gap, that in r²SCAN can be far narrower than a hybrid functional's, and we haven't tested it against measurement.", "With spin–orbit coupling a gap in r²SCAN is usually too narrow, so it needn't be nearer the real one than the gap without."], "caution": "Some of these results are doubtful; see the notes after them.", "values": {"host_band_gap_eV": 4.04, "stable_charges": null, "transition_levels": [{"charges": "0/-1", "above_valence_band_eV": null, "below_conduction_band_eV": null}, {"charges": "-1/-2", "above_valence_band_eV": null, "below_conduction_band_eV": null}, {"charges": "-2/-3", "above_valence_band_eV": null, "below_conduction_band_eV": null}, {"charges": "-3/-4", "above_valence_band_eV": 2.37, "below_conduction_band_eV": 1.66, "kind": "hole localised at the defect"}], "formation_energy_with_fermi_level_at_valence_band_top_eV": {"0": null, "-1": 7.03, "-2": null, "-3": 10.71, "-4": 13.08}, "formation_energy_with_fermi_level_in_mid_gap_eV": 4.65, "growth_for_these_energies": {"favours_the_defect": "most", "chemical_potentials_from_elements_at_0_K_eV": {"Mg": -4.85, "U": -11.38}, "in_equilibrium_with": ["the phases into which the crystal would decompose, in its place", "O₂ gas at 1000 K and 1 bar", "solid MgO from the Materials Project", "solid Sr₂UO₅ from the Materials Project", "solid Sr₃UO₆ from the Materials Project"]}, "opposite_growth": {"chemical_potentials_from_elements_at_0_K_eV": {"Mg": -3.33, "U": -6.82}, "in_equilibrium_with": ["the phases into which the crystal would decompose, in its place", "solid MgO from the Materials Project", "solid Sr₂UO₅ from the Materials Project", "solid Sr₃UO₆ from the Materials Project", "solid Sr₅U₅O₁₈ from the Materials Project"], "adds_to_formation_energy_eV": null}, "unpaired_electrons": {"0": 2, "-1": 1, "-2": 2, "-3": 1, "-4": 0}}, "structure": {"cell": {"a": 5.789, "b": 5.823, "c": 10.009, "beta": 125.16}, "sites": [["Sr", "4e", 0.2412, 0.0332, 0.7487], ["Mg", "2a", 0, 0, 0], ["U", "2d", 0.5, 0, 0.5], ["O", "4e", 0.1779, 0.2122, 0.462], ["O", "4e", 0.2468, 0.7167, 0.4592], ["O", "4e", 0.3268, 0.0186, 0.2518]], "relaxed_in": "r²SCAN", "starting_structure": "a calculated one from the Materials Project"}, "ground_state": {"method": "r²SCAN", "program": "our DFT code", "energy_above_hull_meV_per_atom": 9, "magnetic_order": "none"}, "notes_on_the_results": {"notes": ["Aligned by the mean electrostatic potential, HSE06's valence-band top lies 0.78 eV below r²SCAN's, and its conduction-band bottom 0.87 eV above r²SCAN's, whose gap is 2.38 eV with the supercell's settings. These values leave out spin–orbit coupling, which narrows the ground state's gap by 0.29 eV. Unless it is said below, a deep level stays put while those edges move, so its depth changes by that edge's shift.", "The level (−2/−3) isn't settled, since if the localised hole comes out too deep, it comes out too near the valence band. At the level (−3/−4) the hole is localised on a pair of O that were 2.96 Å apart. Its energy is taken from the orbital that it empties, in the distorted cell with that orbital filled, since r²SCAN would spread it out, and moves with the valence-band top from r²SCAN to HSE06.", "At a charge of −4, it has 6 O at 2.11 Å, where U had 6 O at 2.08 Å. At a charge of −2, with two unpaired electrons and 80% of the atoms' spin on six O, it has 6 O at 2.07 to 2.10 Å, where U had 6 O at 2.08 Å. At a charge of −1, with one unpaired electron and 60% of the atoms' spin on two O, it has 6 O at 1.96 to 2.14 Å, where U had 6 O at 2.08 Å, and one O atom has moved 1.0 Å off its site, and two O have formed a bond of 1.51 Å. At a charge of 0, with two unpaired electrons and 84% of the atoms' spin on four O, it has 6 O at 1.96 to 2.10 Å, where U had 6 O at 2.08 Å, and one O atom has moved 1.0 Å off its site, and two O have formed a bond of 1.54 Å. At a charge of +1, with three unpaired electrons and 85% of the atoms' spin on six O, it has 6 O at 1.94 to 2.34 Å, where U had 6 O at 2.08 Å, and lies 0.3 Å off the site, and one O atom has moved 1.5 Å off its site, and two O have formed a bond of 1.41 Å. At a charge of −3 the defect has the localised hole. It is shared by two O, which close from 2.96 to 2.68 Å and hold 46% and 39% of its orbital.", "These energies put the crystal 9 meV per atom above its competing phases of other formulas, which is within the functional's error, so it is taken as level with them, which narrows the chemical potentials' range or fixes them.", "Where a closed shell's last filled and first empty orbitals lay close in energy and were at least partly localised, our DFT code relaxed it in r²SCAN both without spin and as a triplet. For the charge of 0, where they lay 0.03 eV apart, the triplet was then relaxed in VASP too, and there it lies 0.47 eV lower than the closed shell, and so takes its place. No state with opposed spins and no net moment was sought.", "The following capture's numbers are only for information, and aren't settled, since the energy of one of its two charges isn't. At a charge of −1 the defect can capture an electron from the conduction-band bottom, which frees 2.24 eV. Its luminescence isn't settled, since with the atoms held the charge of −2 didn't stay on the defect, so these numbers are only for information. The atoms then move, by 8.3 amu^½ Å in mass-weighted distance, and give 1.87 eV to phonons, so the emission peaks at 0.37 eV. Of that relaxation, 0.11 eV is the correction for the cell's size, mostly for the ions' polarisation beyond it. The motion and its forces are only those within the cell. By the forces that set off that motion, the phonons' mean energy is 13 meV, and so the Huang–Rhys factor is 148. That makes the band 0.36 eV wide at half its height in the cold, and 0.74 eV at 300 K. The two states' parabolas cross 0.02 eV up, which is the classical barrier to capture without light. Any error in HSE06's gap passes into these energies.", "Much of the conduction-band bottom lies on U, whose 5f levels r²SCAN misplaces, so the defect's levels are less sure than usual.", "This method gives each carrier all of its band edge's move from r²SCAN to HSE06, or none of it, though a carrier may really take a part. Carriers that several atoms near the defect share are given none, which may leave the calculated state too low at a charge of +1, 0, −1 and −2. Carriers in a wide orbital are given all of it, which raises the calculated state by 3.1 eV at a charge of +2, and may be too much. So the energy at a charge of +2, +1, 0 or −2 turns on that, and isn't settled. That leaves the list of stable charges and the levels (+1/0), (0/−1), (−1/−2) and (−2/−3) unsettled.", "At a charge of +1, but for the move of the valence-band top to HSE06's, holes are bound hardly more deeply than in the perfect crystal, if at all, and may lie on the host. So that charge isn't counted. By this method a hole also traps itself in the perfect crystal, by 0.44 eV, so no more than the rest of its depth binds it to the defect. Whether a charge more positive than 0 is stable isn't known, since that turns on an energy that this method can't give.", "These numbers aren't settled, and are only for information. The charges that came out stable are +1, 0, −1, −2, −3 and −4. With the Fermi level at the valence-band top, the formation energy came out at 7.76 eV at a charge of +2, 4.51 eV at +1, 5.53 eV at 0 and 8.83 eV at −2. Counted from the valence-band top, the runs put the level (+1/0) at 1.02 eV, the level (0/−1) at 1.50 eV, the level (−1/−2) at 1.80 eV and the level (−2/−3) at 1.88 eV.", "O₂ is taken as no richer than at 1000 K and 1 bar, and all else is at 0 K. With the Fermi level less than 0.77 eV below the conduction-band bottom its energy is below zero, so it would form until it had pushed the Fermi level back.", "The size correction reaches 3.1 eV, so the energy at a charge of −4 is less sure. Each charge's spin was chosen at a k-point that splits degenerate levels, and in PBEsol unless another came close there or a triplet was run as above, so a higher one may be the true one. Only the nearest neighbours are listed, so longer bonds may be left out. HSE06 often makes so wide a gap too narrow, by a few tenths of an eV or, in the widest, by over 2 eV, so levels may lie further from one edge or both than is given, and one just inside the true gap may be missed. The edges' error also passes into the formation energies of charged states, and of those with a shallow or localised carrier.", "A further or more stable competing phase may change the chemical potentials that this study found. That would shift all its formation energies alike, by up to some tenths of an eV. The transition levels don't depend on the chemical potentials. What the opposite growth adds to the formation energy is in doubt, and isn't given."]}, "run_times": {"this_property": ["Our DFT code, r²SCAN single point (20 atoms, 36 k-points): 13 s on 4 vCPUs (AMD EPYC).", "Our DFT code, HSE06 single point with band energies (20 atoms, 36 k-points, bands at 5 k-points): 2.4 min on 16 vCPUs (AMD EPYC).", "Our DFT code, r²SCAN single point with band energies (20 atoms, 64 k-points, bands at 4 k-points): 20 s on 4 vCPUs (Intel Xeon 6975P-C).", "Our DFT code, r²SCAN DFPT Γ-point phonons, permittivity and Born charges with their ground state (20 atoms, 60 k-points, 96-point k-mesh for the field's response in a reduced basis): 82 min on 4 vCPUs (Intel Xeon Platinum 8259CL).", "pydefect, finite-size charge corrections, 39 runs: 2 to 3 s each on 4 vCPUs, summing to 84 s.", "Our DFT code, r²SCAN relaxation of a supercell's atoms, to compare its spins, 2 runs (80 atoms, 1 k-point): 3.3 min (3 steps) and 9.5 min (spin-polarised, 5 steps) on 4 vCPUs (Intel Xeon).", "Its runs, timed or not, include those on the perfect crystal, and any on an element, but not those behind its hull of competing phases."]}}